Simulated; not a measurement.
{"formula": "In2TeO6", "space_group": "P321", "property": "large polarons", "method": {"name": "r²SCAN, by Fröhlich's model and Feynman's solution of it, from the band masses, the Born charges and the vibrations at Γ", "program": "dft", "known_error": "In our tests on six simple semiconductors and halides, the electrons' coupling lay within 20% of the value that follows from measurements in five (listed by Devreese, arXiv:cond-mat/0004497) and was half of it in CuCl (whose measured phonon we took from memory), and holes, edges of d or f bands and compounds of Pb, Bi or Po weren't tested."}, "notes": ["Spin–orbit coupling is left out. Where an edge is made of the levels of In or Te, other than s levels, it can change that carrier's mass severalfold, and the other values change with the mass.", "Masses are in electron masses, at the polar phonons' energy from each band edge, and α is the Fröhlich coupling. The model leaves out short-range forces, which can trap a carrier whatever its α.", "Here k is in the reciprocal vectors of the cell that is given.", "The remaining notes are on the crystal's structure and ground state.", "The gap of an oxide of Zn, Cd, In or tetravalent Sn in r²SCAN is often half the real one."], "structure": {"cell": {"a": 8.923, "c": 4.845}, "sites": [["In", "3e", 0.3698, 0, 0], ["In", "3f", 0.7065, 0, 0.5], ["Te", "1a", 0, 0, 0], ["Te", "2d", "1/3", "2/3", 0.4913], ["O", "6g", 0.0864, 0.2059, 0.2194], ["O", "6g", 0.1285, 0.5887, 0.2677], ["O", "6g", 0.2206, 0.46, 0.7148]], "relaxed_in": "r²SCAN", "starting_structure": "a calculated one from the Materials Project"}, "values": {"electron_frohlich_coupling": 1.23, "electron_polaron_binding_meV": 76, "electron_polaron_mass_m_e": 0.3, "hole_frohlich_coupling": null, "hole_polaron_binding_meV": null, "hole_polaron_mass_m_e": null, "mean_longitudinal_polar_phonon_meV": 61}, "ground_state": {"method": "r²SCAN", "program": "dft", "energy_above_hull_meV_per_atom": 0, "magnetic_order": "none"}, "notes_on_the_results": {"notes": ["ε∞ is 4.01 and ε₀ is 11.4, and 1/ε∞ − 1/ε₀, as a mean over directions, is 0.162. The longitudinal polar modes that screen most lie between 27 and 94 meV. One mean stands for them only roughly.", "Electrons, at Γ: the conductivity mass is 0.24, and α uses ⟨√m⟩² = 0.24. Summed over the polar modes, α is 1.23, and with a mean phonon of 61 meV the length √(ħ/2mω) is 16.0 Å. The polaron is bound by 76.5 meV, and its mass is 0.30.", "Holes, at a point near k = (0, 0, 0.27): the conductivity mass is 5.8, and α uses ⟨√m⟩² = 7.0. Summed over the polar modes, α is 6.52, and with a mean phonon of 62 meV the length √(ħ/2mω) is 3.0 Å. The polaron is bound by 459 meV, and its mass is 110. With the band's anisotropy, the coupling is taken to add to the polaron's mass as α = 7.36 would in a round band. The polaron's binding and mass are unsure, since so strongly coupled a carrier may well trap itself and hop, which a large polaron's model doesn't describe. None of these numbers for the holes counts as a value, since in r²SCAN another valley at Γ, or a flat stretch of the band, lies within 0.05 eV of their edge, and the model leaves that out.", "The remaining notes are on the crystal's structure and ground state.", "An estimate puts this formula's other structure higher. It rests on a stored DFT result in the DFT code's r²SCAN+rVV10, shifted by a fit to the scale of the DFT code's r²SCAN. Only the shift depends on a structure that a learned potential relaxed."]}, "run_times": {"this_property": ["r²SCAN DFPT Γ-point phonons, permittivity and Born charges with their ground state (27 atoms, 45 k-points, further k-points of its own for the field's response): 2.2 min on 16 vCPUs (AMD EPYC).", "r²SCAN single point with band energies, 2 runs (27 atoms, 36 k-points): 25 s (bands at 71 k-points) and 37 s (bands at 56 k-points) on 16 vCPUs.", "r²SCAN single point with band energies, 3 runs (27 atoms, 36 k-points): from 19 s (bands at 1 k-point) to 25 s (bands at 3 k-points) on 4 vCPUs, summing to 66 s.", "Together these used 57 vCPU-minutes."]}}